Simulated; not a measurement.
{"formula": "CoPt14Zn", "space_group": "Amm2", "property": "relaxed structure and formation energy", "method": {"name": "r²SCAN", "program": "dft", "known_error": "On magnetic metals in our tests, it missed measured formation enthalpies by 0.08 eV per atom and volumes by 2% on average. Its competing phases and elements may have used any of our builds. Put on one zero, their energies agreed within 0.13 meV per atom in nine of ten, but about one magnetic run in fifty ended in another state."}, "notes": ["A learned potential took the relaxation's first steps, and DFT finished it. No distortion of lower symmetry was looked for, except any that an order of spins or orbitals brings, so the crystal may be unstable against one.", "The values with spin–orbit coupling rest on a further run, with no atom moved and the spins started along c. All the others leave it out.", "The hull is built from a list of measured and predicted phases of these elements, in the same method. Most of those were relaxed by a learned potential and then loosely by DFT, which in a few left the potential's cell as it was.", "In our tests the cohesive energies of 22 transition metals missed by 0.4 eV per atom on average, and a compound carries its elements' errors in proportion.", "The states at the Fermi level are averaged over about 0.1 eV.", "A label such as Pt1 counts that element's sites, in the structure's order.", "The formation energy is relative to ferromagnetic fcc Co (lower in r²SCAN than its usual form), fcc Pt and hcp Zn.", "Our list of phases has no other structure of this formula, so none was compared.", "r²SCAN puts the magnetic metals Cr, Fe and Co too low in energy beside many of their compounds, so one that has been made can seem unstable, most of all where that element is among its competing phases. In our tests, the formation energies of CoSb, Co₂P, Zr₂Co, HfCo₂, FeGe, FeSi and Cr₃Si lay about 0.1 to 0.2 eV per atom above measured ones, but those of Pt's alloys with Cr or Fe (CrPt₃, FePt, FePt₃ and Fe₃Pt) lay about as far below.", "r²SCAN can give a metal moments that are too large, or that the real one lacks, and can choose the wrong order."], "structure": {"cell": {"a": 9.171, "b": 5.504, "c": 9.524}, "sites": [["Co", "2a", 0, 0, 0], ["Pt", "2b", 0.5, 0, 0.1664], ["Pt", "2b", 0.5, 0, 0.6674], ["Pt", "4c", 0.2449, 0, 0.833], ["Pt", "4c", 0.2454, 0, 0.3331], ["Pt", "4d", 0, 0.2494, 0.7515], ["Pt", "4e", 0.5, 0.2497, 0.4172], ["Pt", "8f", 0.2388, 0.2493, 0.0809], ["Zn", "2a", 0, 0, 0.4999]], "relaxed_in": "r²SCAN", "before_relaxation": {"source": "a calculated one from the Alexandria database", "space_group": "Amm2", "cell": {"a": 9.206, "b": 5.561, "c": 9.611}, "sites": [["Co", "2a", 0, 0, 0], ["Pt", "2b", 0.5, 0, 0.1663], ["Pt", "2b", 0.5, 0, 0.6668], ["Pt", "4c", 0.2442, 0, 0.8361], ["Pt", "4c", 0.2464, 0, 0.3352], ["Pt", "4d", 0, 0.2497, 0.7537], ["Pt", "4e", 0.5, 0.2499, 0.417], ["Pt", "8f", 0.2394, 0.2489, 0.0829], ["Zn", "2a", 0, 0, 0.502]]}}, "values": {"formation_energy_eV_per_atom": -0.09, "energy_above_hull_meV_per_atom": 57, "cohesive_energy_eV_per_atom": 5.45, "band_gap_eV": 0.0, "states_at_fermi_level_per_eV_per_atom": 1.27, "unenhanced_sommerfeld_coefficient_mJ_per_K2_per_mol_of_atoms": 2.99, "density_g_per_cm3": 19.73, "volume_Å3_per_atom": 15.02, "magnetic_order": "antiferromagnetic", "kind_of_order_is_decided_in_this_method": true, "net_moment_μB_per_formula_unit": 0.0, "formation_energy_with_spin_orbit_eV_per_atom": -0.083, "band_gap_with_spin_orbit_eV": 0.0, "states_at_fermi_level_with_spin_orbit_per_eV_per_atom": 1.21, "dimensions_of_bonding": 3, "is_polar": true, "nearest_neighbours_Å": {"Co–Pt": 2.7, "Pt–Zn": 2.7, "Pt–Pt": 2.73}, "neighbours": {"Co": "10 Pt at 2.70 to 2.76 Å and 2 Zn at 2.75 Å [anticuboctahedron]", "Pt1, Pt2 and Pt6": "12 Pt at 2.74 to 2.88 Å [anticuboctahedron]", "Pt3": "11 Pt at 2.73 to 2.83 Å and 1 Co at 2.75 Å [cuboctahedron]", "Pt4": "11 Pt at 2.73 to 2.82 Å and 1 Zn at 2.75 Å [cuboctahedron]", "Pt5": "8 Pt at 2.73 to 2.76 Å, 2 Co at 2.74 and 2.76 Å and 2 Zn at 2.74 and 2.76 Å [anticuboctahedron]", "Pt7": "1 Co at 2.70 Å, 1 Zn at 2.70 Å and 10 Pt at 2.73 to 2.88 Å [cuboctahedron]", "Zn": "10 Pt at 2.70 to 2.76 Å and 2 Co at 2.75 Å [anticuboctahedron]"}, "lowest_mixture_of_other_formulas": [{"formula": "Pt7Zn", "space_group": "Fm-3m", "share_of_atoms": 0.5, "formation_energy_eV_per_atom": -0.21, "structure_is_by_analogy": true}, {"formula": "CoPt8", "space_group": "I4/mmm", "share_of_atoms": 0.438, "formation_energy_eV_per_atom": -0.078, "structure_is_from": "OQMD"}, {"formula": "Co2Pt7", "space_group": "Fmmm", "share_of_atoms": 0.062, "formation_energy_eV_per_atom": -0.123, "structure_is_by_analogy": true}], "energy_above_that_mixture_meV_per_atom": 57}, "run_times": {"relaxation_and_ground_state": ["The learned potential PET-OMat, first guess at the structure, which DFT may not use (16 atoms): 11 s on 4 vCPUs (AMD EPYC).", "r²SCAN single point, 2 runs (16 atoms): 70 s (48 k-points, spin-polarised) and 93 s (180 k-points, light settings) on 4 vCPUs (Intel Xeon).", "r²SCAN single point, 9 runs (spin-polarised): from 40 s (16 atoms, 180 k-points, light settings) to 2.7 min (32 atoms, 320 k-points) on 16 vCPUs, summing to 12 min.", "r²SCAN relaxation, 3 runs (spin-polarised): from 1.7 min (16 atoms, 180 k-points, 5 steps) to 2.4 min (32 atoms, 90 k-points, 5 steps) on 16 vCPUs, summing to 6.0 min.", "r²SCAN single point with band energies (32 atoms, 320 k-points, bands at 120 k-points, spin-polarised): 6.2 min on 16 vCPUs (Intel Xeon).", "r²SCAN single point with density of states (32 atoms, 54 k-points, 432-point k-mesh for the density of states, spin-polarised): 2.5 min on 16 vCPUs (Intel Xeon).", "r²SCAN+SOC single point with density of states (32 atoms, 54 k-points, 432-point k-mesh for the density of states): 10 min on 16 vCPUs (Intel Xeon).", "Together these used 10 vCPU-hours."]}}